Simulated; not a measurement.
{"formula": "Cr2MnGeN", "space_group": "I4/mcm", "property": "magnetocrystalline anisotropy and orbital moments", "method": {"name": "r²SCAN with spin–orbit coupling, in the projected form, by second variation, summed by tetrahedra, without the spins' canting", "program": "dft", "known_error": "On 20 ferromagnetic metals in our tests, given their measured structures and orders, it had the measured easy direction for 16 and the anisotropy constant within a factor of two for 10, but another order can reverse its sign. r²SCAN has no unique form for spins that can tilt. On 60 random magnets with small cells, in the DFT code but with smearing, older PAW data and coarser k-meshes, the spin–orbit part in its multicollinear form, which we trust less, differed from the projected form's by a median of 21%, and had the other sign for 6."}, "notes": ["In the calculated order, spins are parallel out to 2.79 Å, and opposed in all of the Cr–Mn pairs at 2.86 Å and in none of the Mn–Mn pairs at 3.81 Å. The real crystal's pattern can be another.", "The anisotropy is for 0 K, and includes the dipolar energy. We haven't tested the orbital moments against measurements.", "The remaining notes are on the crystal's structure and ground state.", "r²SCAN can give a metal moments that are too large, or that the real one lacks, and can choose the wrong order.", "r²SCAN puts the magnetic metals Cr, Fe and Co too low in energy beside many of their compounds, so this crystal's energy above the hull may be too high."], "values": {"anisotropy_constant_MJ_per_m3": -0.68, "anisotropy_energy_meV_per_magnetic_atom": -0.084, "easy_plane_at_right_angles_to": "c", "direction_is_clear_of_the_k_point_error": true, "spin_magnetisation_T": 0.18, "orbital_moments_μB": {"spins along c": {"Cr": -0.001, "Mn": 0.016}, "spins along a": {"Cr": -0.009, "Mn": 0.011}}}, "structure": {"cell": {"a": 5.381, "c": 8.27}, "sites": [["Cr", "8h", 0.1833, 0.6833, 0], ["Mn", "4a", 0, 0, 0.25], ["Ge", "4b", 0, 0.5, 0.25], ["N", "4c", 0, 0, 0]], "relaxed_in": "r²SCAN", "starting_structure": "a calculated one, made by putting other elements into a structure from the Materials Project or the Crystallography Open Database and relaxing it with the learned potential PET-OMat"}, "ground_state": {"method": "r²SCAN", "program": "dft", "energy_above_hull_meV_per_atom": 88, "magnetic_order": "ferrimagnetic"}, "notes_on_the_results": {"notes": ["Spin–orbit coupling is added to the collinear state by second variation. In r²SCAN the spin moments within atomic spheres are Cr 1.83, Mn −3.18, N −0.06 μB. The magnetic atoms are taken to be those of Cr and Mn.", "The spins lie in the plane at right angles to c. Along c they cost 0.084 meV per magnetic atom more, so K = −0.68 MJ/m³, to within about 0.01 from the k-points and how they are summed.", "In meV per magnetic atom, the energy along a less that along c is made of −0.035 from spin–orbit coupling in second variation with smearing, +0.001 from removing the smearing and −0.050 from the dipolar fields between the atoms (without a sample's shape). Half the change in each element's spin–orbit energy is Cr −0.007, Mn −0.051, Ge +0.024, N −0.001. That splits what two elements cause together equally between them, and would add up to the first part if second order were exact.", "Orbital moments are means over a site's atoms, projected on orthogonalised (Löwdin) atomic orbitals, in second variation, and positive where parallel to the atom's spin.", "The anisotropy field 2|K|/M would be 9.7 T, but no field, magnetic hardness or energy product is given as a value where μ₀M is under 0.2 T.", "The dipolar part is summed over the spin density of the run without spin–orbit coupling. It leaves out each atom's field on itself, taking an atom to be all the points that lie nearest to it. With touching spheres as the atoms, it would be −0.048 meV per magnetic atom, in place of −0.050.", "In its projected form, r²SCAN sees the spin density only along the direction that is being tested, so a tilt of the spins away from that direction has no exchange field. Symmetry lets the spins cant when they lie along some of these directions. The projected form leaves out the energy of that canting, which can exceed the whole anisotropy, and reverse its sign.", "The finest k-mesh has 2,744 points. The directions' energies are summed on it by tetrahedra, which have no smearing but converge more slowly with the k-mesh. The density, the spin and orbital moments and the elements' shares have a Gaussian smearing of 0.1 eV. The PAW data and the cutoff, of 561 eV, are the defaults of the DFT code."]}, "run_times": {"this_property": ["r²SCAN single point (10 atoms, 7×7×7 k-mesh, spin-polarised): 16 s on 4 vCPUs (Intel Xeon).", "NumPy and SciPy, dipolar sum over the spin density: 4 s on 4 vCPUs (Intel Xeon).", "r²SCAN single point with force-theorem magnetic anisotropy, continued from the converged state (10 atoms, 7×7×7 k-mesh, 14×14×14 k-mesh for the non-self-consistent bands, spin-polarised): 2.0 min on 4 vCPUs (Intel Xeon).", "Together these used 9.2 vCPU-minutes."]}}